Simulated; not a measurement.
{"formula": "AgTe3I", "space_group": "Pmna", "property": "spin–orbit splittings at the band edges", "method": {"name": "r²SCAN with spin–orbit coupling", "program": "dft", "known_error": "In our tests on 11 semiconductors with no atom heavier than tellurium, r²SCAN's split-off energies were typically 5% under the measured ones (in Carrier and Wei, arXiv:cond-mat/0403409), while its gaps are usually too narrow, and its spin splittings have had only one test against measurement (Sakano et al., arXiv:1205.3005)."}, "notes": ["The bands, and so the gap, were made self-consistent with spin–orbit coupling, with no atom moved.", "The crystal has an inversion, which with time reversal keeps every level twofold, so no band's spins are split.", "Coordinates of k are in the reciprocal axes of the conventional cell.", "The remaining notes are on the crystal's structure and ground state.", "r²SCAN+rVV10 puts Cu's and Ag's filled d levels too high, so such a compound's gap is typically 0.6 to 1.1 eV too narrow, and can close."], "structure": {"cell": {"a": 16.315, "b": 4.724, "c": 8.851}, "sites": [["Ag", "4g", 0.25, 0.2977, 0.25], ["Te", "4h", 0, 0.3675, 0.2168], ["Te", "8i", 0.1257, 0.3563, 0.6378], ["I", "4e", 0.1746, 0, 0]], "relaxed_in": "r²SCAN+rVV10", "starting_structure": "a calculated one from the Materials Project"}, "values": {"r²SCAN_gap_without_the_coupling_eV": 1.12, "r²SCAN_gap_with_the_coupling_eV": 1.07, "valence_top_at": "zone-boundary point k = (0, 0.5, 0)", "conduction_bottom_at": "near k = (0.33, 0.5, 0)", "valence_spin_splitting_meV": 0, "valence_spin_splitting_coefficient_α_eV_Å": 0, "conduction_spin_splitting_meV": 0, "conduction_spin_splitting_coefficient_α_eV_Å": 0}, "ground_state": {"method": "r²SCAN+rVV10", "program": "dft", "energy_above_hull_meV_per_atom": 2, "magnetic_order": "none"}, "notes_on_the_results": {"notes": ["Without the coupling, neither edge is a threefold level that lies clear of the other bands, so no split-off energy is given."]}, "run_times": {"this_property": ["r²SCAN single point, 2 runs (20 atoms): 28 s (16 k-points) and 47 s (64 k-points) on 4 vCPUs (Intel Xeon).", "r²SCAN single point with band energies, 4 runs (20 atoms, 16 k-points): from 14 s (bands at 20 k-points) to 22 s (bands at 32 k-points) on 16 vCPUs (Intel Xeon), summing to 67 s.", "r²SCAN single point with band energies (20 atoms, 16 k-points, bands at 10 k-points): 33 s on 4 vCPUs (Intel Xeon).", "r²SCAN+SOC single point with band energies (20 atoms, 16 k-points, with a search for the band edges over many further k-points): 51 s on 16 vCPUs (AMD EPYC).", "Together these used 39 vCPU-minutes."]}}